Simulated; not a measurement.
{"formula": "RuP2", "space_group": "Pnnm", "property": "an insulator's quasiparticle gap, as photoemission measures it", "method": {"name": "a repeat of G₀W₀, starting from the crystal as relaxed in r²SCAN", "program": "VASP 6.6.1", "settings": {"start": "r²SCAN"}, "as_run": ["G₀W₀ was repeated only on a coarser k-mesh and with the smaller bases, with no estimate of the repeat's own error. The corrections for finer meshes and for the largest basis are our DFT code's in both results, and are unchecked."], "by_quantity": ["band gap, least direct gap: G₀W₀ from r²SCAN"], "the_first_calculation_in_general": "One step of many-body perturbation theory corrects a starting functional's band edges for screened exchange and correlation. Excitons, phonons and spin–orbit coupling, which usually lower absorption edges, are left out. Started from r²SCAN it averaged 0.1 eV above 24 simple solids' measured gaps, and started from HSE06 0.3, scattering by 0.2. From r²SCAN, shallow filled d levels left gaps too narrow, by 1.4 eV in CuCl and 0.5 in ZnO, probably partly because our basis is incomplete. Our DFT code calculates the quasiparticle levels. Our own scripts extrapolate them in plane waves and k-points, interpolate the corrections onto the crystal's denser bands, and for heavy atoms may estimate spin–orbit coupling from its effect in r²SCAN."}, "caution": "Some of these results are doubtful; see the notes after them.", "structure": {"cell": {"a": 5.116, "b": 5.902, "c": 2.896}, "sites": [["Ru", "2a", 0, 0, 0], ["P", "4g", 0.1628, 0.3736, 0]], "relaxed_in": "r²SCAN", "starting_structure": "a measured one from the Crystallography Open Database"}, "values": {"band_gap_by_G₀W₀_from_r²SCAN_in_eV": 1.03, "least_direct_gap_by_G₀W₀_from_r²SCAN_in_eV": 1.39, "excess_of_the_least_direct_gap_over_the_band_gap_by_G₀W₀_from_r²SCAN_in_eV": 0.36}, "notes_on_the_results": {"notes": ["VASP repeated G₀W₀ from r²SCAN on the ground state's structure, with its own PAW files, on 64 k-points. A band edge lies off that mesh, so the two codes are taken to differ there as they do on it. VASP also repeated the runs that extrapolate the basis, up to a cutoff of 260 eV in the screening, on a coarse mesh. The corrections for finer meshes and higher cutoffs are our DFT code's.", "Band gap by G₀W₀: 1.03 eV with VASP's runs in place of those of our DFT code, against 0.95 from our DFT code alone. The least direct gap is 1.39 eV, against 1.38.", "G₀W₀ was repeated only on a coarser k-mesh and with the smaller bases, with no estimate of the repeat's own error. The corrections for finer meshes and for the largest basis are our DFT code's in both results, and are unchecked."]}, "run_times": {"this_calculation": ["VASP, G₀W₀@r²SCAN quasiparticle energies with their ground state, 4 runs (6 atoms): from 49 s (4 k-points, 448 bands, 165 eV screening cutoff) to 9.7 min (64 k-points, 224 bands, 100 eV screening cutoff) on 16 vCPUs, summing to 14 min."]}}